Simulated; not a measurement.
{"title": "SF₄ breaking the last Si–O back bond of (*O)SiF₃, on amorphous SiO₂ with 4.1 OH per nm² (after 2 HF), at site 1", "sort": "cleavage of the last back bond", "process": "chemical etching, by neutral molecules or atoms in a vacuum, with no ions, light or solvent", "equation": "(*O)SiF₃ + SF₄(g) → *OSF₃ + SiF₄(g)", "notation": "A star marks an atom that is bound to the rest of the solid, a dot a dangling bond, and (g) one molecule or atom in the gas.", "surface": "amorphous SiO₂ with 4.1 OH per nm². On the reacting Si atom, F took the place of OH. The surface had already been through (*O)₃SiF + HF(g) → (*O)₂SiF₂ + *OH. Then came (*O)₂SiF₂ + HF(g) → (*O)SiF₃ + *OH. Each earlier step gave the lowest such product that a search found, whatever its barrier. The values are those of this slab's site 1 alone, and a glass's other sites can differ widely, even with the same formula.", "molecules": ["SF₄, sulfur tetrafluoride"], "series": [{"series": "A molecule breaks one of a surface atom's bonds (the proton's relay: none; the surface: amorphous SiO₂ with 4.1 OH per nm²; the site: 1; the bond: to *O (a back bond); the atom's end groups: F₃; the atom's bonds to the solid: 1; the earlier steps: 2 × HF)", "what_changes": "the etchant", "here": "SF₄"}, {"series": "A molecule breaks one of a surface atom's bonds (the etchant: SF₄; the proton's relay: none; the atom's end groups: F₃; the atom's bonds to the solid: 1; the earlier steps: 2 × HF; the kind of bond: one to the solid)", "what_changes": "the surface and its site", "here": "amorphous SiO₂ with 4.1 OH per nm²; site 1; (*O)SiF₃; bond to *O (a back bond)"}, {"series": "A molecule breaks one of a surface atom's bonds (the etchant: SF₄; the proton's relay: none; the surface: amorphous SiO₂ with 4.1 OH per nm²; the site: 1; the atom's end groups at first: F; the kind of bond: one to the solid; the earlier steps' gas: HF)", "what_changes": "the number of earlier steps on that atom", "here": "2, (*O)SiF₃, bond to *O (a back bond)"}], "method": {"slab": "The slab was cut from a glass that the learned potential PET-MAD-S 1.6 quenched from the melt, and that r²SCAN+rVV10 relaxed to zero stress. Its lower part is held, and the cut bonds there are capped with H or OH. That potential chose which silanols to condense, and annealed the top, and r²SCAN+rVV10 then chose among several forms. For this record DFT relaxed all but the 34 held atoms of the slab's 104 (Si₂₉H₁₃O₅₉F₃), in a periodic cell of 12.05 by 12.04 Å at 91° (1.45 nm²) that is 27.5 Å high. The cell's sides and the held atoms' places were set beforehand, with our DFT code, another plane-wave PAW code.", "dft": "Plane-wave PAW DFT in VASP 6.6.1, with a cutoff of 500 eV, the Γ point alone, Gaussian smearing of 0.01 eV and a dipole correction. Each gas is one molecule in a box, at the same cutoff. The PAW datasets are VASP's F_GW_new, H_GW, O_GW_new, S_h and Si, whose projectors are applied in real space on slabs. Structures were converged on r²SCAN+rVV10's own forces, to 0.03 eV/Å unless a doubt says otherwise, by our optimiser, in which a learned potential only chooses the next point. Each energy is then a single point from a fresh start, with its total moment held at a whole number. Where a closed shell on a slab had orbitals that polarise easily, or a narrow gap, a start with opposed moments was tried too, and a triplet if that won, if the gap was narrow or, in r²SCAN+rVV10, if one atom had filled and empty levels close together. A molecule with a small gap was tried at other total moments. Other methods began from r²SCAN+rVV10's moments, and on a slab kept an open shell's total. The lowest state is given, and that search can miss a lower one. The values in HSE06-D3(BJ), rev-vdW-DF2 and RPBE are such single points on r²SCAN+rVV10's structures, and not those methods' own minima or saddles. RPBE has no dispersion term, so can put a state that dispersion binds, as it does a large adsorbed molecule, far too high. Short launches in RPBE start each run, seed its spins, and print the charges of r²SCAN+rVV10's orbitals, which they then hold still. Their energies and forces, of which VASP can warn, aren't used. HSE06's exact exchange is on VASP's coarser grid (PRECFOCK = Fast), which by an estimate puts about 1% of such cases off by 0.02 to 0.05 eV, or over 10% of a small value.", "search": "Paths were searched with the potential PET-MAD (PET-MAD-S 1.6, learned from r²SCAN without spin), with D3(BJ) added. From 2 choices of reacting atoms it relaxed 204 poses with the bonds half made, tried to climb from 31 of them to saddles, and drove the bonds from 16 other starts, and found 21 paths, repeats included. 8 of the lowest paths were then tried in DFT. The record gives one that runs downhill from the gas if there is one, and otherwise the lowest, preferring those without side reactions. Each saddle has a negative curvature in DFT, and was followed down on both sides. A lower path, or another reaction altogether, may exist. Any barrier between the gas and the path's start wasn't searched for in DFT. Beside those counts, a second search from 37 new starts, with another learned potential, offered DFT two further paths. The lowest product was also sought by a second search, from new starts.", "clusters": "A value “on a cluster” is the slab's in HSE06-D3(BJ), plus the named method's less HSE06-D3(BJ)'s on H3F7OSSi2, which is cut from each structure around the reacting atoms, with H on its 3 cut bonds. A gas is its own cluster. Those runs are PySCF's, all-electron and scalar-relativistic (X2C), with density fitting and no counterpoise correction. The functionals are in x2c-TZVPPall with added diffuse functions, and the VV10 and rVV10 terms are evaluated on densities that were converged without them. CCSD(T) is on restricted Hartree–Fock orbitals in x2c-TZVPPall, with a frozen core, and without the empty natural orbitals that MP2 and HSE06 hardly fill. MP2 adds those orbitals and the step to x2c-QZVPPall with diffuse functions, without extrapolating. Whatever the cluster leaves out, such as most of a molecule's binding by dispersion, stays the hybrid's. As a test of the cut, the change from r²SCAN+rVV10 to HSE06-D3(BJ) in the barrier differs by 0.00 eV between cluster and slab, or 0% of that value. In six steps of deposition, ωB97M-V's values on a cluster lay a mean 0.07 eV (6%) from its values on the whole slab in our DFT code, mostly binding more, and 0.19 eV (25%) for one adsorption.", "zero_point_terms": "They are harmonic, from the vibrations of 11 atoms at and around the reacting bonds, with all the others held. DFT's are from central differences of 0.03 Å, which soften the turning of an X–H, so that a free H₂'s or HF's reads up to about 200i cm⁻¹. "}, "known_errors": ["Where 17 saddles from the same search were set against experiments, mostly for small molecules on silicon and metals, r²SCAN+rVV10's energy from the gas was off by 0.38 eV on average (70% of their mean size), and too low in 16. Against seven measured activation energies of eliminations from silanes, halodisilanes and germanes in the gas, r²SCAN+rVV10 with zero-point terms was off by 0.18 eV on average (8%), and missed our mark on the changes between like reactions (0.28 eV off, or about 100% of their mean size). On those molecules ωB97M-V (7%) and CCSD(T) (5%) met our marks. The highest step of one atom's removal didn't predict the measured activation energies of eight whole etches of Si and SiO₂, and missed our mark. Three of those, all by halogens or their atoms, had a stage for which no path to a stable product was found, and the other five were off by 0.8 eV on average (about 80%). These checks, and any counts of repeated searches, are from calculations in our DFT code, another code. The quickest 26 of 28 steps that were searched afresh in both codes had the same sort of outcome, though in one a search found only a part of the path. Their r²SCAN+rVV10 barriers and other energies differed by a mean 0.018 eV (under 2%), and by at most 0.05 eV but for two reaction energies (0.13 and 0.28 eV), whose searches probably found different products. The other 2 weren't compared.", "In a random 44 steps with a whole barrier, a harder search from another seed moved that by a mean 0.04 eV (3%), and lowered no highest saddle by over 0.05 eV, but in two it found only a barrier 0.3 or 0.5 eV (5 or 48%) higher. Of eight with a partial or stray path, it lowered one by 1.05 eV (75% of those barriers' mean). Of 11 with no barrier, it gave a saddle in one. ", "Energies are electronic ones, extrapolated to no smearing, with no zero-point, thermal or entropy terms and no spin–orbit coupling. They hold for this slab and coverage, and the slab's size wasn't varied for this case.", "A surface that earlier steps prepared may not be in its lowest form. "], "doubts": ["This is one patch of 1.5 nm² of one glass, whose sites differ from each other and from other patches'. It has strained small rings, and hollows about 5 Å deep."], "reacting_bonds": {"mechanism_searched": "The reacting Si atom gains F, and the O atom from which it parts gains SF₃.", "site_and_mechanism": "directly", "bonds_to_form": ["Si74–F108", "O78–S105"], "bonds_to_break": ["F108–S105", "Si74–O78"]}, "outcome": "Two saddles were found on the path. The step's largest rise is from the adsorbed complex to the products apart.", "values": [{"quantity": "barrier", "definition": "The energy of saddle 2 less that of the adsorbed complex. It's the path's largest rise from a minimum to a later saddle. The path itself starts 0.40 eV above the latter, and no barrier between those two was calculated.", "eV": {"r²SCAN+rVV10": 0.52, "CCSD(T) on a cluster": 0.61, "HSE06-D3(BJ)": 0.67, "rev-vdW-DF2": 0.57, "RPBE": 1.01, "ωB97M-V on a cluster": 0.61}, "agreement": "The slab's 3 methods with dispersion span 0.15 eV, or 29% of r²SCAN+rVV10's value.", "zero_point_term_to_add_eV": {"r²SCAN+rVV10": 0.0}}, {"quantity": "saddle's energy from the gas", "definition": "The energy of saddle 2 less that of the reactants apart. It's negative where the saddle lies below the gas's level.", "eV": {"r²SCAN+rVV10": 0.02, "CCSD(T) on a cluster": 0.2, "HSE06-D3(BJ)": 0.25, "rev-vdW-DF2": 0.15, "RPBE": 1.09, "ωB97M-V on a cluster": 0.19}, "agreement": "The slab's 3 methods with dispersion agree on the sign, and span 0.23 eV.", "zero_point_term_to_add_eV": {"r²SCAN+rVV10": 0.01}}, {"quantity": "reverse barrier", "definition": "The energy of saddle 1 less that of intermediate 1. It's the largest such rise on the way back from the path's end. Each method takes its own largest such value, among the sound states that it calculated, so in CCSD(T) on a cluster, HSE06-D3(BJ), rev-vdW-DF2, RPBE and ωB97M-V on a cluster it's from the path's end to saddle 2.", "eV": {"r²SCAN+rVV10": 0.22, "CCSD(T) on a cluster": 0.26, "HSE06-D3(BJ)": 0.26, "rev-vdW-DF2": 0.23, "RPBE": 0.48, "ωB97M-V on a cluster": 0.2}, "agreement": "The slab's 3 methods with dispersion span 0.04 eV, or 18% of r²SCAN+rVV10's value.", "zero_point_term_to_add_eV": {"r²SCAN+rVV10": -0.02}}, {"quantity": "largest rise", "definition": "Each method's own largest rise from one state to a later one, between the reactants and the products, among the states that it calculated. In r²SCAN+rVV10 it's from the adsorbed complex to the products apart. In r²SCAN+rVV10 its surface after the step lies 0.75 eV above the lowest product found, so a better way to the gas may need up to that much less.", "eV": {"r²SCAN+rVV10": 0.8, "CCSD(T) on a cluster": 0.74, "HSE06-D3(BJ)": 0.79, "rev-vdW-DF2": 0.66, "RPBE": 1.09, "ωB97M-V on a cluster": 0.82}, "agreement": "The slab's 3 methods with dispersion span 0.14 eV, or 18% of r²SCAN+rVV10's value.", "zero_point_term_to_add_eV": {"r²SCAN+rVV10": -0.03}}, {"quantity": "adsorption energy", "definition": "The energy of the adsorbed complex less that of the reactants apart. It's negative where the gas binds, before it reacts. Only places near the reacting sites were searched.", "eV": {"r²SCAN+rVV10": -0.49, "CCSD(T) on a cluster": -0.41, "HSE06-D3(BJ)": -0.42, "rev-vdW-DF2": -0.42, "RPBE": 0.08, "ωB97M-V on a cluster": -0.43}, "agreement": "The slab's 3 methods with dispersion agree on the sign, and span 0.07 eV, or 14% of r²SCAN+rVV10's value. RPBE, without dispersion, has the opposite sign to r²SCAN+rVV10.", "zero_point_term_to_add_eV": {"r²SCAN+rVV10": 0.01}}, {"quantity": "reaction energy", "definition": "The energy of the products apart less that of the reactants apart. It's negative where the step releases energy. The surface after was relaxed from this path's end, and may not be in its lowest form.", "eV": {"r²SCAN+rVV10": 0.31, "CCSD(T) on a cluster": 0.33, "HSE06-D3(BJ)": 0.37, "rev-vdW-DF2": 0.24, "RPBE": 0.41, "ωB97M-V on a cluster": 0.39}, "agreement": "The slab's 3 methods with dispersion agree on the sign, and span 0.13 eV, or 42% of r²SCAN+rVV10's value. RPBE, without dispersion, has the same sign as r²SCAN+rVV10.", "zero_point_term_to_add_eV": {"r²SCAN+rVV10": -0.01}}, {"quantity": "reaction energy to the lowest product found", "definition": "The same equation's energy, to the lowest product of a separate search over sites and conformers, which a learned potential proposed and DFT relaxed. No path to that product was calculated. This case's series take this value. Its route or site: directly.", "eV": {"r²SCAN+rVV10": -0.45, "HSE06-D3(BJ)": -0.38, "rev-vdW-DF2": -0.46, "RPBE": -0.33}, "agreement": "The slab's 3 methods with dispersion agree on the sign, and span 0.08 eV, or 18% of r²SCAN+rVV10's value. RPBE, without dispersion, has the same sign as r²SCAN+rVV10."}, {"quantity": "reaction energy before anything leaves", "definition": "The energy of the path's end less that of the reactants apart.", "eV": {"r²SCAN+rVV10": -0.15, "CCSD(T) on a cluster": -0.06, "HSE06-D3(BJ)": -0.01, "rev-vdW-DF2": -0.08, "RPBE": 0.61, "ωB97M-V on a cluster": -0.02}, "agreement": "The slab's 3 methods with dispersion agree on the sign, and span 0.14 eV, or 93% of r²SCAN+rVV10's value. RPBE, without dispersion, has the opposite sign to r²SCAN+rVV10.", "zero_point_term_to_add_eV": {"r²SCAN+rVV10": 0.01}}, {"quantity": "desorption energy of what leaves", "definition": "The energy of the products apart less that of the path's end. It includes the surface's relaxation afterwards, and no barrier to it was searched for. In r²SCAN+rVV10 its surface after the step lies 0.75 eV above the lowest product found, so a better way to the gas may need up to that much less.", "eV": {"r²SCAN+rVV10": 0.46, "CCSD(T) on a cluster": 0.39, "HSE06-D3(BJ)": 0.38, "rev-vdW-DF2": 0.32, "RPBE": -0.2, "ωB97M-V on a cluster": 0.41}, "agreement": "The slab's 3 methods with dispersion agree on the sign, and span 0.14 eV, or 30% of r²SCAN+rVV10's value. RPBE, without dispersion, has the opposite sign to r²SCAN+rVV10.", "zero_point_term_to_add_eV": {"r²SCAN+rVV10": -0.02}}], "rate_constants": {"about": "log₁₀ of rates in s⁻¹ over one saddle at one site, by harmonic transition-state theory. Each takes its method's energies, and r²SCAN+rVV10's quantum vibrations of the atoms that the zero-point terms cover, with those under 50 cm⁻¹ raised to that. The spread is that of the methods with dispersion. It isn't the whole error, since tunnelling, other paths, anharmonic motion and the other atoms' entropy are left out. None is given where a barrier is too low for the theory, or from a molecule that the method binds by under 3kT. They haven't been checked against measurements, and aren't rates of growth or etching.", "tables": [{"of": "From the gas over saddle 2. It's for a free site and an ideal gas at 1 Torr, and holds while adsorbed molecules mostly desorb again. None is given where they would mostly fill the site. The products lie above this saddle, so the whole step can be far slower.", "rates": [{"celsius": 25, "log10_per_second": {"r²SCAN+rVV10": -1.1, "CCSD(T) on a cluster": -4.1, "HSE06-D3(BJ)": -4.9, "rev-vdW-DF2": -3.3, "RPBE": -19.2, "ωB97M-V on a cluster": -3.9}, "spread_in_decades": 3.8}, {"celsius": 250, "log10_per_second": {"r²SCAN+rVV10": -0.6, "CCSD(T) on a cluster": -2.3, "HSE06-D3(BJ)": -2.7, "rev-vdW-DF2": -1.8, "RPBE": -10.9, "ωB97M-V on a cluster": -2.1}, "spread_in_decades": 2.1}, {"celsius": 600, "log10_per_second": {"r²SCAN+rVV10": -0.1, "CCSD(T) on a cluster": -1.1, "HSE06-D3(BJ)": -1.4, "rev-vdW-DF2": -0.8, "RPBE": -6.3, "ωB97M-V on a cluster": -1.0}, "spread_in_decades": 1.3}]}, {"of": "From the adsorbed complex over saddle 2. The molecule can desorb instead, so this doesn't rank gases by how readily they react. The products lie above this saddle, so the whole step can be far slower.", "rates": [{"celsius": 25, "log10_per_second": {"r²SCAN+rVV10": 2.5, "CCSD(T) on a cluster": 0.8, "HSE06-D3(BJ)": -0.1, "rev-vdW-DF2": 1.6, "RPBE": null, "ωB97M-V on a cluster": 0.9}, "spread_in_decades": 2.6}, {"celsius": 250, "log10_per_second": {"r²SCAN+rVV10": 6.2, "CCSD(T) on a cluster": 5.2, "HSE06-D3(BJ)": 4.7, "rev-vdW-DF2": 5.7, "RPBE": null, "ωB97M-V on a cluster": 5.2}, "spread_in_decades": 1.5}, {"celsius": 600, "log10_per_second": {"r²SCAN+rVV10": 8.1, "CCSD(T) on a cluster": 7.6, "HSE06-D3(BJ)": 7.2, "rev-vdW-DF2": 7.8, "RPBE": null, "ωB97M-V on a cluster": 7.6}, "spread_in_decades": 0.9}]}, {"of": "Backwards from intermediate 1 over saddle 1. The molecule can desorb instead, so this doesn't rank gases by how readily they react. In CCSD(T) on a cluster, HSE06-D3(BJ) and rev-vdW-DF2 another of the path's rises is larger, so there the step can be slower than this.", "rates": [{"celsius": 25, "log10_per_second": {"r²SCAN+rVV10": 9.5, "CCSD(T) on a cluster": 10.5, "HSE06-D3(BJ)": 10.5, "rev-vdW-DF2": 10.1, "RPBE": null, "ωB97M-V on a cluster": 10.1}, "spread_in_decades": 1.0}, {"celsius": 250, "log10_per_second": {"r²SCAN+rVV10": 11.0, "CCSD(T) on a cluster": 11.6, "HSE06-D3(BJ)": 11.6, "rev-vdW-DF2": 11.4, "RPBE": null, "ωB97M-V on a cluster": 11.4}, "spread_in_decades": 0.6}, {"celsius": 600, "log10_per_second": {"r²SCAN+rVV10": 11.9, "CCSD(T) on a cluster": 12.2, "HSE06-D3(BJ)": 12.2, "rev-vdW-DF2": 12.1, "RPBE": null, "ωB97M-V on a cluster": 12.1}, "spread_in_decades": 0.3}]}]}, "notes": ["Where two minima follow each other on the path, the saddle between them wasn't located. They can differ in conformation or in bonding."], "states": {"about": "All of these are r²SCAN+rVV10's, unless a key names another method. An atom's number is its place in the cell, and a bonded neighbour is any atom within about 1.3 times the sum of the covalent radii, which at a saddle can be a mere contact. Energies count from the surface before the step, with any arriving gas far away. An imaginary wavenumber is from DFT's curvature along a direction that the optimiser's model gave, so its size is roughly a lower limit. A slab's gap and edges are those of the whole thin slab at its k-points, surface states and underside included, so they aren't the material's own. Where a molecule has no bound empty level, its LUMO is a state of its box. The dipole is the whole cell's, and is positive where its positive end is on top. Bader's charges are from VASP's smooth valence density, in basins that critic2 found, and in tests lay up to 0.23 e from those of our DFT code (about 6% of Si's, and 10% of H's). ", "in_order": [{"state": "the surface before the step", "is": "a minimum", "lengths_Å": {"Si74–O78": 1.6}, "bonded_neighbours_Å": {"Si74": "F100 1.56, F103 1.57, F101 1.57, O78 1.60", "O78": "Si74 1.60, Si71 1.63"}, "bader_charges_e": {"Si74": 3.28, "O78": -1.62}, "gap_eV": {"r²SCAN+rVV10": 6.43, "HSE06-D3(BJ)": 7.52}, "band_edges_from_the_vacuum_eV": {"r²SCAN+rVV10": {"highest_filled": -8.19, "lowest_empty": -1.76}, "HSE06-D3(BJ)": {"highest_filled": -9.15, "lowest_empty": -1.62}}, "dipole_e_Å": -0.34, "angles_deg": {"Si74–O78–Si71": 142}}, {"state": "the arriving gas", "is": "a molecule of SF₄", "lengths_Å": {"F108–S105": 1.67}, "bonded_neighbours_Å": {"S105": "F106 1.56, F107 1.56, F108 1.67, F109 1.67", "F108": "S105 1.67"}, "bader_charges_e": {"S105": 2.6, "F108": -0.65}, "homo_lumo_gap_eV": {"r²SCAN+rVV10": 5.7, "HSE06-D3(BJ)": 7.05}}, {"state": "the adsorbed complex", "is": "a minimum off the path, the lowest that was found with the gas whole, which may lie at another site", "energy_eV": -0.49, "lengths_Å": {"F108–S105": 1.7, "S105–O80": 2.72, "F108–H93": 2.17}, "bonded_neighbours_Å": {"O80": "Si75 1.64, Si79 1.66", "H93": "O92 0.96", "S105": "F107 1.55, F106 1.56, F109 1.69, F108 1.70", "F108": "S105 1.70"}, "bader_charges_e": {"O80": -1.61, "H93": 0.7, "S105": 2.57, "F108": -0.65, "sum over the atoms from the gas": -0.03}, "gap_eV": {"r²SCAN+rVV10": 5.0, "HSE06-D3(BJ)": 6.41}, "dipole_e_Å": -0.26}, {"state": "the path's start", "is": "a minimum", "energy_eV": -0.1, "lengths_Å": {"Si74–F108": 2.78, "O78–S105": 3.2, "F108–S105": 1.71, "Si74–O78": 1.59}}, {"state": "saddle 1", "is": "a saddle", "energy_eV": -0.07, "lengths_Å": {"Si74–F108": 2.28, "O78–S105": 2.94, "F108–S105": 1.81, "Si74–O78": 1.6}, "angles_deg": {"S105–F108–Si74": 117, "O78–Si74–F108": 80, "F108–S105–O78": 59, "Si74–O78–S105": 96}, "bonded_neighbours_Å": {"Si74": "F101 1.57, F100 1.58, F103 1.62, F108 2.28, O78 1.60", "O78": "Si74 1.60, Si71 1.63", "S105": "F109 1.55, F106 1.56, F107 1.64, F108 1.81", "F108": "S105 1.81, Si74 2.28"}, "bader_charges_e": {"Si74": 3.28, "O78": -1.61, "S105": 2.58, "F108": -0.66}, "gap_eV": {"r²SCAN+rVV10": 5.35, "HSE06-D3(BJ)": 6.75}, "dipole_e_Å": -0.43}, {"state": "intermediate 1", "is": "a minimum", "energy_eV": -0.28, "lengths_Å": {"Si74–F108": 1.73, "O78–S105": 2.55, "F108–S105": 2.25, "Si74–O78": 1.66}, "bonded_neighbours_Å": {"Si74": "F101 1.59, F100 1.62, F103 1.70, F108 1.73, O78 1.66", "O78": "Si71 1.62, Si74 1.66", "S105": "F109 1.54, F106 1.55, F107 1.56", "F108": "Si74 1.73"}, "bader_charges_e": {"Si74": 3.3, "O78": -1.59, "S105": 2.66, "F108": -0.79}, "gap_eV": {"r²SCAN+rVV10": 4.83, "HSE06-D3(BJ)": 6.19}, "dipole_e_Å": -0.48}, {"state": "intermediate 2", "is": "a minimum", "energy_eV": -0.13, "lengths_Å": {"Si74–F108": 1.63, "O78–S105": 2.19, "F108–S105": 4.51, "Si74–O78": 1.82}}, {"state": "saddle 2", "is": "a saddle", "energy_eV": 0.02, "lengths_Å": {"Si74–F108": 1.6, "O78–S105": 1.87, "F108–S105": 4.29, "Si74–O78": 2.21}, "angles_deg": {"S105–F108–Si74": 55, "O78–Si74–F108": 80, "F108–S105–O78": 13, "Si74–O78–S105": 125}, "bonded_neighbours_Å": {"Si74": "F103 1.57, F100 1.57, F108 1.60, F101 1.61, O78 2.21", "S105": "F109 1.54, F106 1.56, F107 1.69, O78 1.87", "F108": "Si74 1.60"}, "bader_charges_e": {"Si74": 3.29, "O78": -1.36, "S105": 2.5, "F108": -0.85}, "gap_eV": {"r²SCAN+rVV10": 5.16, "HSE06-D3(BJ)": 6.54}, "dipole_e_Å": -0.42}, {"state": "the path's end", "is": "a minimum", "energy_eV": -0.15, "lengths_Å": {"Si74–F108": 1.58, "O78–S105": 1.69, "F108–S105": 4.44, "Si74–O78": 3.05}, "bonded_neighbours_Å": {"Si74": "F103 1.55, F100 1.56, F101 1.56, F108 1.58", "O78": "Si71 1.65, S105 1.69", "S105": "F109 1.55, F106 1.57, F107 1.84, O78 1.69", "F108": "Si74 1.58"}, "bader_charges_e": {"Si74": 3.29, "O78": -1.35, "S105": 2.48, "F108": -0.84}, "gap_eV": {"r²SCAN+rVV10": 5.32, "HSE06-D3(BJ)": 6.6}, "dipole_e_Å": -0.44}, {"state": "the surface after the step", "is": "a minimum", "lengths_Å": {"O78–S105": 1.67}, "bonded_neighbours_Å": {"O78": "Si71 1.65, S105 1.67", "S105": "F109 1.55, F106 1.57, F107 1.87, O78 1.67"}, "bader_charges_e": {"O78": -1.35, "S105": 2.49}, "gap_eV": {"r²SCAN+rVV10": 5.3, "HSE06-D3(BJ)": 6.58}, "band_edges_from_the_vacuum_eV": {"r²SCAN+rVV10": {"highest_filled": -7.72, "lowest_empty": -2.42}, "HSE06-D3(BJ)": {"highest_filled": -8.55, "lowest_empty": -1.97}}, "dipole_e_Å": -0.37}, {"state": "the leaving gas", "is": "a molecule of SiF₄", "lengths_Å": {"Si74–F108": 1.56}, "bonded_neighbours_Å": {"Si74": "F103 1.56, F101 1.56, F100 1.56, F108 1.56", "F108": "Si74 1.56"}, "bader_charges_e": {"Si74": 3.3, "F108": -0.82}, "homo_lumo_gap_eV": {"r²SCAN+rVV10": 10.5, "HSE06-D3(BJ)": 11.51}}]}, "structures": {"about": "Positions in Å of the reacting groups and the atoms that hold them, with the vacuum along +z. The minima and saddles are r²SCAN+rVV10's. The slab is periodic in its plane, so two bonded atoms may be printed a cell apart."}, "run_times": ["search for the lowest product with the learned potential PET-MAD and D3(BJ), 3 runs (102 to 109 atoms): 522 to 700 s each on 16 vCPUs (AMD EPYC, Intel Xeon).", "relaxations with the learned potential PET-MAD and D3(BJ) (104 atoms): 685 s on 8 vCPUs (Intel Xeon).", "search for the step's paths with the learned potential PET-MAD and D3(BJ) (109 atoms): 4,939 s on 16 vCPUs (Intel Xeon).", "starts for a second search with the learned potential PET-MAD and D3(BJ) (109 atoms): 467 s on 8 vCPUs (AMD EPYC).", "searches for saddles and their ends with a learned potential, and not DFT (109 atoms): 50 s on one shared H100.", "single points on a second search's paths with the learned potential PET-MAD and D3(BJ) (109 atoms): 340 s on 4 vCPUs (AMD EPYC).", "first guesses at the step's saddles with the learned potential PET-MAD and D3(BJ) (109 atoms): 459 s on 16 vCPUs (AMD EPYC).", "relaxations with a learned potential, and not DFT (104 atoms): 35 s on one shared H100.", "checks of the proposed structures with the learned potential PET-MAD and D3(BJ) (109 atoms): 82 s on 8 vCPUs (AMD EPYC).", "single points of a molecule or a capped cluster in HSE06-D3(BJ), ωB97M-V, r²SCAN+rVV10, in a triple-zeta basis, in PySCF, 4 runs (5 to 9 atoms): 41 to 74 s each on 8 vCPUs (AMD EPYC, Intel Xeon).", "CCSD(T) of a molecule or a capped cluster in a triple-zeta basis, with MP2 in a quadruple-zeta one, in PySCF, 4 runs (5 to 9 atoms): 35 to 122 s each on 8 vCPUs (AMD EPYC, Intel Xeon).", "single points of a molecule or a capped cluster in HSE06-D3(BJ), ωB97M-V, r²SCAN+rVV10, in a triple-zeta basis, in PySCF, 5 runs (14 atoms): 98 to 163 s each on 16 vCPUs (AMD EPYC).", "CCSD(T) of a molecule or a capped cluster in a triple-zeta basis, with MP2 in a quadruple-zeta one, in PySCF, 5 runs (14 atoms): 1,444 to 2,424 s each on 16 vCPUs (AMD EPYC)."]}